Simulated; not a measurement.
{"formula": "K3BiBr6", "space_group": "P2_1/c", "property": "electric field gradients and quadrupole couplings", "method": {"name": "r²SCAN+rVV10", "program": "dft", "known_error": "In our tests on 74 crystals, 83 quadrupole couplings of various elements lay typically 10% from the measured ones, and within 25% four times in five, though small ones can be far off."}, "notes": ["The gradients are for atoms at rest. Vzz is the tensor's principal value of largest size. A coupling is the size of eQVzz/h, for the isotope's tabulated quadrupole moment Q (Stone, IAEA, INDC(NDS)-0833, 2021, and for Bi arXiv:2503.19488). A site's number counts its element's sites in the structure's order. The gradients are calculated with harder PAW data than usual, which can change the gradients at elements other than Bi by about a tenth.", "Spin–orbit coupling is left out, which can move the gradients at and beside Bi. In our tests it moved some heavy elements' by next to nothing, and Bi's in Bi₂Se₃ by over half.", "The remaining notes are on the crystal's structure and ground state.", "Without spin–orbit coupling, the gap in r²SCAN+rVV10 of a compound of Pb, Bi or Po can be far wider than the real one, as it is in PbTe and Bi₂Te₃.", "With spin–orbit coupling a gap in r²SCAN+rVV10 is usually too narrow, so it needn't be nearer the real one than the gap without."], "caution": "Some of these results are doubtful; see the notes after them.", "values": {"sites": {"K1": {"Vzz_1e21_V_per_m2": 0.63, "asymmetry": 0.35, "isotope": "39K", "quadrupole_coupling_size_MHz": 0.925, "highest_NQR_line_MHz": 0.472}, "K2": {"Vzz_1e21_V_per_m2": 0.96, "asymmetry": 0.94, "isotope": "39K", "quadrupole_coupling_size_MHz": 1.4, "highest_NQR_line_MHz": 0.796}, "Bi": {"Vzz_1e21_V_per_m2": 3.85, "asymmetry": 0.6, "Vzz_axis": "towards a neighbouring Br", "isotope": "209Bi", "quadrupole_coupling_size_MHz": 39.3, "highest_NQR_line_MHz": 6.35}, "Br1": {"Vzz_1e21_V_per_m2": 20.0, "asymmetry": 0.07, "isotope": "79Br", "quadrupole_coupling_size_MHz": 150, "highest_NQR_line_MHz": 74.9}, "Br2": {"Vzz_1e21_V_per_m2": 22.2, "asymmetry": 0.17, "isotope": "79Br", "quadrupole_coupling_size_MHz": 166, "highest_NQR_line_MHz": 83.3}, "Br3": {"Vzz_1e21_V_per_m2": 20.6, "asymmetry": 0.2, "isotope": "79Br", "quadrupole_coupling_size_MHz": 153, "highest_NQR_line_MHz": 77.3}}}, "structure": {"cell": {"a": 7.556, "b": 8.419, "c": 13.155, "beta": 122.73}, "sites": [["K", "2a", 0, 0, 0], ["K", "4e", 0.204, 0.0971, 0.7451], ["Bi", "2d", 0.5, 0, 0.5], ["Br", "4e", 0.1279, 0.1705, 0.4397], ["Br", "4e", 0.2687, 0.707, 0.4244], ["Br", "4e", 0.4095, 0.0576, 0.2621]], "relaxed_in": "r²SCAN+rVV10", "starting_structure": "a calculated one from the Open Quantum Materials Database"}, "ground_state": {"method": "r²SCAN+rVV10", "program": "dft", "energy_above_hull_meV_per_atom": 17, "magnetic_order": "none"}, "notes_on_the_results": {"notes": ["By Löwdin's projections, Bi's p orbital along the axis of Vzz holds 0.65 electrons, and the two across it 0.67 each on average. These counts move charge from anions to cations, so they compare only between sites with like neighbours, and to about 0.03 electron. In our tests an imbalance of under 0.2 electron followed the gradient poorly.", "Where the asymmetry is near 1, Vzz's sign and axis say little."]}, "run_times": {"this_property": ["r²SCAN+rVV10 single point with electric field gradients (20 atoms, 60 k-points, 800 eV cutoff): 73 s on 16 vCPUs (Intel Xeon).", "r²SCAN+rVV10 single point (20 atoms, 60 k-points): 21 s on 16 vCPUs (Intel Xeon).", "Together these used 25 vCPU-minutes."]}}